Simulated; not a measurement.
{"formula": "Ag3BO3", "space_group": "R-3c", "property": "point defect", "of": {"defect": "O vacancy"}, "method": {"name": "DD-RSH-CAM supercell at one k-point, with the atoms held where r²SCAN left them after a search in PBEsol, and corrected for its size", "program": "VASP 6.6.1, with our DFT code for the band gap and the permittivities, and pydefect 0.10.1 for the correction", "known_error": "Seven anion vacancies' levels were 0.2 eV from measured ones on average."}, "notes": ["Charges from +2 to 0 were calculated, in a supercell of 56 atoms whose images lie 9.9 Å apart. There, at one mean-value k-point, away from Γ, VASP relaxed five defect structures with PBEsol, and then, with r²SCAN, the best at each charge that the defect held. A relaxation stops, often at its first step in the second functional, once it is predicted to gain under 4 meV more in the first or 8 meV in the second, and that gain is counted. One that runs out of steps may have up to 50 meV left. The size correction (after Kumagai and Oba) uses a static permittivity of 9.0 to 14.2 by axis.", "The remaining notes are on the crystal's structure and ground state.", "r²SCAN puts Cu's and Ag's filled d levels too high, so such a compound's gap is typically 0.8 to 1.5 eV too narrow, and can close."], "caution": "Some of these results are doubtful; see the notes after them.", "structure": {"cell": {"a": 9.93, "c": 13.399}, "sites": [["Ag", "36f", 0.0025, 0.4945, 0.1232], ["B", "12c", 0, 0, 0.1252], ["O", "36f", 0.0093, 0.143, 0.1247]], "relaxed_in": "r²SCAN", "starting_structure": "a measured one from the Crystallography Open Database"}, "values": {"host_band_gap_eV": 2.93, "stable_charges": [2, 1, 0], "further_charges_may_be_stable": true, "transition_levels": [{"charges": "+2/+1", "above_valence_band_eV": 1.61, "below_conduction_band_eV": 1.32}, {"charges": "+1/0", "above_valence_band_eV": 1.76, "below_conduction_band_eV": 1.17}]}, "ground_state": {"method": "r²SCAN", "program": "our DFT code", "energy_above_hull_meV_per_atom": 0, "magnetic_order": "none"}, "notes_on_the_results": {"notes": ["VASP then ran DD-RSH-CAM on three of the defect's structures and on the perfect cell, with the atoms held. Those are the states that were stable in r²SCAN or might become so, and the hybrid hasn't tested any other charge. The valence-band top is the perfect cell's highest level, moved by r²SCAN's step from its k-point to the true top, and the gap of 2.9 eV is DD-RSH-CAM's by our DFT code. DD-RSH-CAM's share of exact exchange falls from 100% at short range to 20% at long range, which is the inverse of the crystal's electronic permittivity, and is half way between at 0.3 Å.", "As the Fermi level rises through the gap, the defect's charge goes from +2 to +1, then 0. (+2/+1) lies 1.61 eV above the valence-band top and 1.32 eV below the conduction-band bottom. (+1/0) lies 1.76 eV above the valence-band top and 1.17 eV below the conduction-band bottom. No negative state was found to be stable in the gap.", "Counting from the valence-band top, the study from r²SCAN's energies, in HSE06's gap of 2.2 eV, has (+2/0) at 1.07 eV. That puts (+2/0) 1.14 eV below HSE06's conduction-band bottom.", "At a charge of +2, its nearest B (at first 1.38 Å away) moves about 0.65 Å outwards. At a charge of +1, with one unpaired electron and 71% of the atoms' spin on five Ag and two O, its nearest B (at first 1.38 Å away) moves about 0.7 Å outwards. At a charge of 0, its nearest B (at first 1.38 Å away) moves about 0.2 Å inwards.", "At a charge of 0, DD-RSH-CAM leaves a force of 1.0 eV/Å, net of any in the perfect cell, on an atom, so that state might gain up to some tenths of an eV by relaxing.", "No run was made at a negative charge, since the search stops where PBEsol shows no level of the defect's own for more electrons, so such a state isn't ruled out.", "The charge +1 is stable by only 0.07 eV, which is within this method's error, so it may not be stable at all. In our tests on nine oxides of Zn, Cd or main-group metals, DD-RSH-CAM's gap was always wider than the measured one, by 0.7 eV on average. So this gap may be too wide, and levels may lie nearer one edge or both than is given."]}, "run_times": {"this_property": ["Our DFT code, r²SCAN DFPT permittivity and Born charges with their ground state (28 atoms, 80 k-points, further k-points of its own for the field's response): 1.7 min on 16 vCPUs (AMD EPYC).", "Our DFT code, RPA@r²SCAN dielectric matrix at one q-point with its ground state (28 atoms, 4 k-points, 1,591 empty bands, 150 eV screening cutoff): 69 s on 16 vCPUs (AMD EPYC).", "Our DFT code, DD-RSH-CAM single point (28 atoms, 50 k-points): 4.2 min on 16 vCPUs (AMD EPYC).", "Our DFT code, DD-RSH-CAM's screened stand-in single point with band energies (28 atoms, 50 k-points, bands at 2 k-points): 4.2 min on 16 vCPUs (AMD EPYC).", "Our DFT code, r²SCAN single point (28 atoms, 32 k-points): 12 s on 4 vCPUs (AMD EPYC).", "Our DFT code, HSE06 single point with band energies (28 atoms, 50 k-points, bands at 2 k-points): 3.4 min on 16 vCPUs (AMD EPYC).", "Our DFT code, r²SCAN single point with band energies (28 atoms, 54 k-points, bands at 4 k-points): 17 s on 4 vCPUs (AMD EPYC).", "Our DFT code, r²SCAN DFPT Γ-point phonons, permittivity and Born charges with their ground state (28 atoms, 80 k-points, further k-points of its own for the field's response): 3.0 min on 16 vCPUs (AMD EPYC).", "pydefect, finite-size charge corrections, 8 runs: 2 s each on 4 vCPUs, summing to 16 s.", "Its runs, timed or not, include those on the perfect crystal, and the semilocal search for the defect's structures."]}}